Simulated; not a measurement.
{"formula": "C12H12N2O6", "space_group": "P-1", "property": "refractive index and optical absorption", "method": {"name": "r²SCAN+rVV10 by independent particles, moved to HSE06's gap, without excitons, local fields, phonons or spin–orbit coupling", "program": "dft", "known_error": "In our tests on three crystals of molecules or rare-gas atoms the refractive index was 6 to 9% too high, partly because their relaxed cells are denser than the measured ones."}, "notes": ["Local fields, which are strong in a molecule or a molecular ion, would lower the index most along its bonds, and can halve the birefringence, though they hardly changed a carbonate's.", "The onsets rest on HSE06's gap, which is too narrow in such crystals, and leave out excitons, which lower a real edge and so take back much of that error, or reverse it. In our two tests, that gap lay 0.3 and 0.4 eV above the measured edge of absorption.", "The remaining notes are on the crystal's structure and ground state.", "In a crystal of molecules, the gap in r²SCAN+rVV10 was typically 35 to 45% narrower than by G₀W₀ in our tests."], "structure": {"cell": {"a": 3.586, "b": 9.036, "c": 9.81, "alpha": 109.11, "beta": 98.96, "gamma": 100.36}, "sites": [["C", "2i", 0.0176, 0.2161, 0.2135], ["C", "2i", 0.0303, 0.5106, 0.7101], ["C", "2i", 0.0879, 0.3687, 0.3259], ["C", "2i", 0.1637, 0.81, 0.9294], ["C", "2i", 0.2909, 0.6848, 0.9647], ["C", "2i", 0.4686, 0.071, 0.5633], ["H", "2i", 0.0104, 0.6113, 0.3674], ["H", "2i", 0.1088, 0.1197, 0.2421], ["H", "2i", 0.2335, 0.3896, 0.4378], ["H", "2i", 0.2199, 0.9258, 0.0185], ["H", "2i", 0.315, 0.4475, 0.8741], ["H", "2i", 0.4437, 0.8386, 0.2236], ["O", "2i", 0.3147, 0.1726, 0.5401], ["O", "2i", 0.4, 0.9339, 0.3066], ["O", "2i", 0.4726, 0.6986, 0.0922], ["N", "2i", 0.2133, 0.539, 0.8508]], "relaxed_in": "r²SCAN+rVV10", "starting_structure": "a measured one from the Crystallography Open Database"}, "values": {"refractive_index_at_long_wavelengths": 1.74, "electronic_permittivity": 3.04, "refractive_index_at_589_nm": 1.79, "refractive_index_at_589_nm_by_polarisation": {"at 29° from a": 1.49, "at 28° from b": 1.86, "at 30° from c": 1.98}, "birefringence_at_long_wavelengths": 0.441, "birefringence_at_589_nm": 0.488, "abbe_number": 23, "onset_of_direct_absorption_at_1_per_μm_eV": 4.31, "onset_above_band_gap_eV": 0.49, "onset_of_direct_absorption_at_10_per_μm_eV": 4.42, "direct_absorption_at_589_nm_per_μm": 0, "efficiency_of_an_ideal_solar_cell_0.5_μm_thick_by_direct_absorption_percent": 0.0}, "ground_state": {"method": "r²SCAN+rVV10", "program": "dft", "energy_above_hull_meV_per_atom": 186, "magnetic_order": "none"}, "notes_on_the_results": {"notes": ["Every transition is moved up by 0.83 eV, which makes the least direct gap 3.83 eV, as in HSE06. That is also its band gap, to within 0.02 eV.", "The transition across r²SCAN+rVV10's least direct gap, at Γ, is forbidden or nearly so: its Kane energy 2|p|²/m is under 0.01 eV. The first transition at that point whose mean Kane energy is 1 eV or more lies 1.60 eV higher.", "Direct absorption that is under 1 per μm, but can still matter in a thick piece, begins at the least direct gap of 3.83 eV.", "Some polarisation reaches 1 per μm at 4.28 eV, and at 4.54 eV all of them do, a spread of 0.25 eV. The first polarisation lies at 52° from b and the last at 41° from c, 86° apart.", "Up to 11 eV, the mean ε₂, smoothed by 0.1 eV, has 6 peaks, of which the lowest in energy and the most prominent are 3.1 at 4.7 eV, 3.4 at 6.0 eV, 3.8 at 6.5 eV and 1.7 at 7.6 eV.", "The remaining notes are on the crystal's structure and ground state.", "Its volume ends 8% smaller than in the measured structure from which it began. The calculation leaves out thermal and zero-point expansion."]}, "run_times": {"this_property": ["HSE06 single point with band energies (32 atoms, 48 k-points, bands at 5 k-points): 19 s on 16 vCPUs (Intel Xeon).", "r²SCAN+rVV10 single point with independent-particle optics (32 atoms, 60 k-points, 30-point k-mesh for the optics, 127 bands, k·p interpolation between the k-points): 23 s on 16 vCPUs (AMD EPYC).", "r²SCAN+rVV10 single point with independent-particle optics (32 atoms, 60 k-points, 1 k-point for the optics, 44 empty bands): 14 s on 16 vCPUs (AMD EPYC).", "Together these used 15 vCPU-minutes."]}}